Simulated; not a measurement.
{"formula": "Co3GaAl2", "space_group": "P4/mmm", "property": "a calculation that gave no result", "of": {"calculation": "a search for hops in a learned potential", "settings": {"ion": "Co", "by": "vacancy"}}, "method": {"name": "a search for hops in a learned potential, for the crystal as relaxed in r²SCAN", "program": "UPET 0.3.1, and the DFT code"}, "notes": ["The remaining notes are on the crystal's structure and ground state.", "r²SCAN can give a metal moments that are too large, or that the real one lacks, and can choose the wrong order."], "caution": "The crystal's structure or ground state is in some doubt; see the notes after the results.", "structure": {"cell": {"a": 2.858, "c": 8.432}, "sites": [["Co", "1a", 0, 0, 0], ["Co", "2g", 0, 0, 0.3333], ["Ga", "1d", 0.5, 0.5, 0.5], ["Al", "2h", 0.5, 0.5, 0.1656]], "relaxed_in": "r²SCAN", "starting_structure": "a calculated one from the Alexandria database"}, "ground_state": {"method": "r²SCAN", "program": "dft", "energy_above_hull_meV_per_atom": 0, "magnetic_order": "antiferromagnetic"}, "notes_on_the_results": {"notes": ["No barrier is given for Co by vacancies, since the lowest path that was found between Co's own sites needs a hop of 2.86 Å, while Al's lie 2.46 Å from them, so that a cycle of jumps through those, which isn't tried, may be lower. So DFT had no sound path to calculate. The search ran in the learned potential PET-OMat, in a supercell of 96 atoms that repeats every 8.1 Å, with the crystal's lattice held. The vacancy and its saddles were then relaxed again in a cell of 192 atoms (11.4 Å), whose energies are given. The vacancy is lowest at Co2. It is 0.46 eV higher at Co1. Energies are counted from the vacancy's lowest form. The vacancy's lowest hops are one from Co2 to Co2, of 2.81 Å along c, with its saddle at 3.17 eV; one from Co2 to Co2, of 2.86 Å along a, at 3.19 eV; one from Co2 to Co1, of 2.81 Å along c, at 3.32 eV; one from Co1 to Co1, of 2.86 Å along a, at 3.89 eV. Of 8 candidate hops, 4 were followed to a saddle. The search dropped 4 of the 8 beforehand, for lying over about 5 eV halfway or for sliding to another resting place. As the potential relaxes them, without DFT, the hops that it followed to a saddle cross the crystal in the ab plane at 3.19 eV, which fails a check and may be far off. That figure doesn't count as a value. Every barrier, place, length and energy here, but the perfect crystal's, comes from structures that the learned potential relaxed and DFT didn't. Within one search, any second potential only recalculates the energies, with no atom moved, and its figures aren't given here.", "The remaining notes are on the crystal's structure and ground state.", "In its magnetic order, a distortion strains the crystal by up to 1.6%, which is averaged out in the structure that is given."]}, "run_times": {"this_calculation": ["The learned potential PET-OMat, relaxations and nudged elastic bands for a vacancy's hops, then single points of the smaller cell in MACE-MPA-0 (95 atoms, at least 4 paths, minima and saddles relaxed again with 191 atoms): 1.7 min on 16 vCPUs (Intel Xeon)."]}}